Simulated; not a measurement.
{"formula": "Sr3B2N4", "space_group": "Pm-3m", "property": "elastic stiffness", "method": {"name": "r²SCAN, from the stresses under strains of about 1% with the atoms relaxed, at 0 K", "program": "dft", "known_error": "In our tests of r²SCAN on semiconductors and insulators without moments, the bulk modulus was typically 6% from the measured one (167 crystals), and the shear modulus 4%, mostly too high (57)."}, "notes": ["The constants are the independent ones, in Voigt's notation.", "The first three moduli are a polycrystal's, as Hill's means of Reuss's and Voigt's bounds, and they give the sound speeds and the Debye temperature. The hydrostatic bulk modulus is a single crystal's, in the limit of zero pressure. The minimum conductivity is Cahill's estimate of what vibrations alone would carry in the same solid fully disordered, at high temperature, and isn't the crystal's.", "An elastically stable crystal can still have unstable vibrations.", "The remaining notes are on the crystal's structure and ground state.", "The gap in r²SCAN is typically 20 to 30% too narrow, by our tests."], "caution": "The crystal's structure or ground state is in some doubt; see the notes after the results.", "structure": {"cell": {"a": 7.635}, "sites": [["Sr", "1a", 0, 0, 0], ["Sr", "8g", 0.263, 0.263, 0.263], ["B", "3c", 0, 0.5, 0.5], ["B", "3d", 0.5, 0, 0], ["N", "6e", 0.325, 0, 0], ["N", "6f", 0.1753, 0.5, 0.5]], "relaxed_in": "r²SCAN", "starting_structure": "a calculated one from the Materials Project"}, "values": {"bulk_modulus_GPa": 77.2, "shear_modulus_GPa": 37.6, "young_modulus_GPa": 97.0, "poisson_ratio": 0.29, "elastically_stable": true, "elastic_constants_GPa": {"C11": 166, "C12": 32.7, "C44": 25.0}, "density_g_per_cm3": 3.81, "hydrostatic_bulk_modulus_GPa": 77.2, "bulk_modulus_bounds_GPa": [77.2, 77.2], "shear_modulus_bounds_GPa": [33.4, 41.7], "universal_anisotropy_index": 1.2, "bulk_over_shear_modulus": 2.06, "young_moduli_along_x_y_z_GPa": [156, 156, 156], "linear_compressibilities_along_x_y_z_per_TPa": [4.32, 4.32, 4.32], "longitudinal_sound_speed_km_per_s": 5.78, "transverse_sound_speed_km_per_s": 3.14, "mean_sound_speed_km_per_s": 3.5, "debye_temperature_K": 410, "minimum_lattice_thermal_conductivity_W_per_m_K": 1.0}, "measured": ["Measured on Sr3B2N4 (α, cubic, Im-3m): density 3.8 g/cm³ (calculated from X-ray cell)."], "ground_state": {"method": "r²SCAN", "program": "dft", "energy_above_hull_meV_per_atom": 7, "magnetic_order": "none"}, "notes_on_the_results": {"notes": ["The remaining notes are on the crystal's structure and ground state.", "The crystal lies 7 meV per atom above another structure of this formula, one from OQMD in space group P2_12_12_1."]}, "run_times": {"this_property": ["r²SCAN relaxation in a fixed cell for the elastic constants, 2 runs (27 atoms, 54 k-points, 4 steps): 16 to 18 s each on 16 vCPUs (AMD EPYC)."]}}